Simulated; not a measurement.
{"formula": "AgCuRuF6", "space_group": "P4_2nm", "property": "altermagnetism and spin splitting", "method": {"name": "r²SCAN", "program": "dft", "known_error": "Its classing of a given order agreed with a second analysis for all 137 antiferromagnets in our tests, so it is as sure as the calculated order and structure."}, "notes": ["These values belong to the calculated collinear order, which may well not be the real one, and another order would have others.", "The remaining notes are on the crystal's structure and ground state.", "r²SCAN can choose the wrong magnetic order, or give one to a crystal that really has none."], "caution": "The crystal's structure or ground state is in some doubt; see the notes after the results.", "values": {"is_altermagnet": false, "largest_spin_moment_within_a_sphere_μB": 0.93, "best_other_order_less_best_altermagnet_meV_per_magnetic_atom": -25}, "structure": {"cell": {"a": 4.929, "c": 10.079}, "sites": [["Ag", "2a", 0, 0, 0], ["Cu", "2a", 0, 0, 0.3296], ["Ru", "2a", 0, 0, 0.6713], ["F", "4c", 0.1754, 0.1754, 0.518], ["F", "4c", 0.2098, 0.2098, 0.8115], ["F", "4c", 0.2239, 0.2239, 0.1788]], "relaxed_in": "r²SCAN", "starting_structure": "a calculated one from the Alexandria database"}, "ground_state": {"method": "r²SCAN", "program": "dft", "energy_above_hull_meV_per_atom": 77, "magnetic_order": "antiferromagnetic", "kind_of_order_is_decided_in_this_method": false}, "notes_on_the_results": {"notes": ["In the calculated order, spins are opposed in all of the Ru–Ru pairs at 4.93 Å and in half at 6.13 Å. The real crystal's pattern can be another.", "It isn't an altermagnet, since a translation takes one spin's atoms to the other's, which makes the two spins' bands the same at every k-point. Of the orders that were searched, the best altermagnet lies 25 meV per Ru higher.", "The remaining notes are on the crystal's structure and ground state.", "The magnetic order is undecided, since the lowest states are too close to rank with confidence.", "Against the structure on which the magnetic orders were first compared, the lowest one's relaxation shifts atoms by up to 0.06 Å.", "Without a U, the gap in r²SCAN of a compound with moments on an open d shell can be several times too narrow.", "The ground state leaves out spin–orbit coupling, which is strong on Ru, and can change or remove the moments, and with them the order and any gap."]}}